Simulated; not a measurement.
{"material": "amorphous SiO₂/largely crystalline HfO₂ with an oxide layer of 75% Ag and 25% Ti", "family": "dipole layers between amorphous silica and largely crystalline hafnia", "design": {"dopant": "Ag", "codopant": "Ti", "share": 25}, "added_cations_1e14_per_cm2": {"Ag": 5.44, "Ti": 1.81}, "method": "Learned potentials made this structure. NEP89 quenched the two films, and PET-MAD relaxed them, and then, with every mass set to 25 u, melted the middle of the stack at 5000 K, held it at 3200 K for 4.5 ps, cooled it to 1400 K in 9 ps and then to 100 K, and relaxed it. r²SCAN at 500 eV (PAW, Γ point, dipole correction) then relaxed it for up to 12 steps, towards 0.12 eV/Å. Atoms tagged 0 stayed where the potentials put them, and those tagged 2 moved as one body. The undoped stacks' and crystalline oxides' values were calculated beforehand in the DFT code, with the same PAW files. A threshold shift is the vacuum step of a blank, which is the same stack with a layer of HfO₂, less this stack's.", "check_against_measurements": "This method missed its check: for six elements, differences between mean shifts were 0.32 V off, where 0.25 was allowed and predicting no change gives 0.44. That supports a large change's direction, and not its size. The other quantities are unchecked. No measured shift was compared for Ag. Measured with Ti alone, in other stacks: about +0.25 V for 1 nm of its oxide (Maeng et al., Applied Physics Letters 96, 082905, 2010).", "limits": "There is no silicon channel, gate metal or fixed charge, and the layer was put at the interface by hand. The potentials have no explicit long-range electrostatics. PET-MAD's energies favour large dipoles more than r²SCAN's do, so it probably exaggerates differences between layers. The slab's free faces can set its gap. The melt's height is fixed by an assumed volume for each oxide, which the added thickness mostly repeats.", "note": "This is one small glass. Its step scatters from glass to glass by 0.6 to 1.2 V, depending on the layer, so only the mean of many is a prediction. A state's shares are as the DFT code divides it among the atoms, and another division would give other shares.", "zero_of_the_shifts": "The blank only adds HfO₂ to HfO₂, which should shift nothing, yet its vacuum step lies 0.26 ± 0.05 V from that of the stack with no layer, for an unknown cause. So the zero of these shifts is unsure by about that much, and those from the blank were mostly more negative than the measured ones.", "threshold_shift_of_all_cells_V": {"mean": -0.882, "standard_error": 0.079, "cells": 122, "mean_from_the_stack_with_no_layer": -0.603}, "r2SCAN": {"vacuum_step_hafnia_less_silica_eV": 1.142, "slab_gap_eV": 2.201, "highest_filled_state_shares": {"Si": 0.0, "O": 0.96, "Hf": 0.04, "Ti": 0.0, "Ag": 0.0}, "lowest_empty_state_shares": {"Si": 0.06, "O": 0.43, "Hf": 0.03, "Ti": 0.05, "Ag": 0.42}, "threshold_shift_V": -2.768, "largest_force_left_eV_per_angstrom": 0.111, "dopants": {"Ag": {"effective_coordination_number": 2.76, "oxygen_bond_angstrom": 2.278, "share_of_its_oxygens_on_Si": 0.57, "share_of_its_oxygens_on_Hf": 0.64}, "Ti": {"effective_coordination_number": 4.69, "oxygen_bond_angstrom": 1.89, "share_of_its_oxygens_on_Si": 0.3, "share_of_its_oxygens_on_Hf": 0.8}}, "Si_O_Si_bridges": 41, "oxygens_on_one_Si": 13, "O_O_bonds": 0}, "structure_from_the_learned_potentials": {"cell_angstrom": [10.5, 10.5, 29.0], "elements": "Si Si O O Si O O Si O Si Si Si O O O O Si Si O O O O Si O O O O O Si O Si O O O O O Si O Si O Si O O O O O O O O O Si O Si Si Si Si O Si O O O O O Si Si O O O O O O Si O O O O O O Hf O O O O O Hf O O Hf O Hf O O Hf O O O Hf Hf O Hf Hf O O Hf O O O O Hf Hf O Hf Hf Hf O O O O Hf O O O O O O O Hf O Hf Hf O O Hf O O O O Hf Hf Hf O Hf O O Ti Ag O Ag O O O Ag O Ag Ag Ti O O Ag", "tags": "100111101110010111010010101001011010100111000111111010001110000100111010112212212112222221111121121222211212222121211112221111112122212121211122111111111111111", "positions_angstrom": [[5.706, 4.031, 14.302], [10.06, 7.42, 6.5], [2.42, 7.739, 7.639], [3.629, 8.021, 9.927], [9.622, 8.122, 17.101], [0.619, 3.529, 9.6], [6.338, 5.239, 10.545], [6.4, 3.985, 7.047], [5.701, 10.23, 10.857], [1.238, 1.248, 12.212], [6.515, 9.407, 15.038], [7.18, 6.887, 6.194], [9.618, 8.591, 7.552], [2.077, 1.734, 13.5], [2.889, 2.609, 8.563], [0.707, 9.45, 9.962], [10.321, 3.7, 11.001], [7.731, 4.976, 9.743], [6.654, 5.325, 6.104], [0.304, 4.828, 12.032], [2.307, 5.9, 5.843], [6.117, 7.909, 5.464], [4.946, 4.931, 11.318], [0.992, 3.598, 7.037], [4.139, 4.055, 10.232], [8.722, 7.001, 5.635], [6.842, 8.002, 11.57], [6.251, 1.048, 8.611], [8.091, 9.01, 7.917], [5.314, 4.24, 12.722], [3.432, 8.661, 8.489], [2.093, 0.958, 10.82], [0.594, 10.21, 12.524], [0.709, 1.144, 8.484], [8.759, 4.028, 10.55], [4.889, 4.062, 7.616], [8.174, 7.915, 10.669], [2.571, 5.163, 8.318], [4.986, 8.916, 6.089], [1.744, 7.891, 11.796], [1.609, 0.199, 9.448], [9.519, 8.27, 11.494], [0.806, 8.001, 5.596], [0.138, 6.085, 7.261], [6.625, 2.439, 6.466], [6.226, 9.741, 13.458], [7.964, 1.224, 10.739], [6.175, 3.271, 17.135], [8.609, 9.304, 17.534], [8.353, 6.538, 9.851], [3.334, 7.641, 11.449], [2.778, 10.134, 8.482], [0.504, 8.943, 11.482], [1.266, 2.675, 8.372], [3.678, 4.028, 8.683], [6.469, 0.862, 6.986], [3.9, 6.146, 11.693], [5.761, 9.144, 12.072], [7.536, 0.131, 15.333], [7.447, 4.266, 8.246], [7.717, 10.283, 6.93], [4.834, 8.659, 7.695], [3.55, 8.438, 5.402], [6.878, 0.424, 9.99], [1.484, 5.181, 7.092], [7.299, 7.582, 7.68], [0.003, 2.239, 11.796], [7.844, 9.292, 9.537], [7.213, 7.959, 15.204], [5.354, 0.035, 6.061], [4.26, 8.611, 12.341], [2.321, 7.546, 6.024], [8.791, 2.422, 17.865], [7.628, 4.122, 19.903], [3.648, 4.345, 23.547], [6.093, 7.839, 23.595], [7.63, 1.057, 19.958], [6.413, 6.087, 21.782], [7.53, 0.839, 22.062], [10.208, 0.169, 19.343], [3.692, 6.084, 21.586], [10.244, 8.226, 15.628], [2.073, 7.883, 20.0], [8.947, 9.587, 21.586], [7.531, 4.338, 22.068], [8.901, 7.84, 23.543], [3.647, 0.84, 23.538], [2.282, 7.836, 22.064], [6.088, 0.835, 23.587], [7.473, 1.975, 16.139], [2.892, 9.446, 17.707], [10.16, 5.474, 18.992], [1.48, 6.15, 19.201], [3.937, 1.107, 15.954], [8.895, 0.841, 23.539], [5.064, 6.51, 16.215], [8.244, 5.948, 19.199], [10.195, 6.087, 23.172], [8.695, 6.729, 17.182], [2.282, 4.338, 22.069], [4.946, 9.585, 23.166], [6.412, 2.589, 21.78], [1.167, 9.588, 21.784], [4.688, 0.108, 17.607], [9.223, 2.657, 15.417], [6.092, 4.334, 23.598], [6.813, 5.104, 14.877], [8.94, 2.592, 21.586], [4.944, 6.086, 23.174], [2.278, 0.839, 22.067], [3.691, 2.595, 21.588], [4.662, 4.722, 17.375], [7.533, 7.837, 22.068], [9.664, 2.003, 19.61], [1.163, 6.087, 21.777], [5.643, 9.138, 18.588], [4.649, 1.459, 19.109], [2.541, 7.608, 14.948], [6.354, 2.617, 19.067], [8.899, 4.345, 23.544], [3.695, 9.585, 21.582], [1.162, 2.588, 21.777], [2.259, 0.846, 19.912], [4.308, 4.032, 15.167], [2.223, 4.467, 19.977], [6.642, 0.846, 17.676], [7.444, 9.65, 19.072], [2.942, 6.19, 17.716], [10.194, 9.586, 23.173], [2.978, 2.706, 19.332], [0.843, 7.835, 23.594], [0.838, 0.839, 23.596], [4.944, 2.588, 23.173], [1.12, 3.998, 15.899], [0.842, 4.335, 23.594], [4.802, 3.978, 19.247], [3.651, 7.838, 23.536], [1.432, 9.621, 19.224], [10.193, 2.588, 23.171], [2.746, 2.521, 15.442], [0.759, 2.728, 18.623], [3.567, 7.797, 16.532], [6.418, 9.586, 21.774], [8.941, 6.089, 21.586], [0.099, 2.768, 16.79], [0.561, 6.114, 15.834], [6.455, 2.597, 14.43], [9.892, 3.982, 13.845], [0.36, 8.041, 18.191], [3.185, 3.251, 17.389], [5.115, 9.281, 15.899], [2.27, 9.862, 14.717], [6.598, 5.717, 17.91], [9.999, 10.418, 15.147], [7.506, 1.943, 12.667], [6.956, 6.419, 16.166], [1.121, 1.418, 16.204], [7.771, 7.791, 19.881], [1.681, 5.982, 13.422]]}, "structure_after_r2SCAN": {"cell_angstrom": [10.5, 10.5, 29.0], "elements": "Si Si O O Si O O Si O Si Si Si O O O O Si Si O O O O Si O O O O O Si O Si O O O O O Si O Si O Si O O O O O O O O O Si O Si Si Si Si O Si O O O O O Si Si O O O O O O Si O O O O O O Hf O O O O O Hf O O Hf O Hf O O Hf O O O Hf Hf O Hf Hf O O Hf O O O O Hf Hf O Hf Hf Hf O O O O Hf O O O O O O O Hf O Hf Hf O O Hf O O O O Hf Hf Hf O Hf O O Ti Ag O Ag O O O Ag O Ag Ag Ti O O Ag", "tags": "100111101110010111010010101001011010100111000111111010001110000100111010112212212112222221111121121222211212222121211112221111112122212121211122111111111111111", "positions_angstrom": [[5.503, 3.733, 14.251], [10.06, 7.42, 6.5], [2.42, 7.739, 7.639], [3.624, 7.959, 9.892], [9.348, 7.76, 16.975], [0.619, 3.533, 9.592], [6.321, 5.166, 10.581], [6.4, 3.985, 7.047], [5.643, 10.18, 10.808], [1.173, 1.171, 12.147], [6.374, 9.142, 14.972], [7.18, 6.887, 6.194], [9.618, 8.591, 7.552], [1.99, 1.733, 13.387], [2.889, 2.609, 8.563], [0.668, 9.408, 9.896], [10.28, 3.616, 10.983], [7.702, 4.93, 9.762], [6.654, 5.325, 6.104], [0.234, 4.709, 12.053], [2.307, 5.9, 5.843], [6.117, 7.909, 5.464], [4.912, 4.86, 11.33], [0.992, 3.598, 7.037], [4.119, 4.022, 10.214], [8.722, 7.001, 5.635], [6.752, 7.94, 11.49], [6.251, 1.048, 8.611], [8.091, 9.01, 7.917], [5.19, 4.068, 12.677], [3.432, 8.661, 8.489], [2.083, 0.898, 10.791], [0.564, 10.129, 12.454], [0.709, 1.144, 8.484], [8.733, 3.963, 10.52], [4.889, 4.062, 7.616], [8.11, 7.865, 10.647], [2.571, 5.163, 8.318], [4.986, 8.916, 6.089], [1.679, 7.795, 11.687], [1.582, 0.166, 9.431], [9.466, 8.225, 11.44], [0.806, 8.001, 5.596], [0.138, 6.085, 7.261], [6.625, 2.439, 6.466], [6.162, 9.62, 13.407], [7.945, 1.156, 10.739], [5.907, 2.956, 17.053], [8.313, 8.92, 17.406], [8.31, 6.491, 9.83], [3.278, 7.565, 11.409], [2.778, 10.134, 8.482], [0.463, 8.874, 11.413], [1.266, 2.675, 8.372], [3.678, 4.028, 8.683], [6.469, 0.862, 6.986], [3.889, 6.095, 11.669], [5.674, 9.08, 12.018], [7.426, -0.163, 15.315], [7.447, 4.266, 8.246], [7.717, 10.283, 6.93], [4.834, 8.659, 7.695], [3.55, 8.438, 5.402], [6.842, 0.385, 9.993], [1.484, 5.181, 7.092], [7.299, 7.582, 7.68], [-0.071, 2.12, 11.677], [7.815, 9.27, 9.521], [6.992, 7.653, 15.058], [5.354, 0.035, 6.061], [4.166, 8.574, 12.284], [2.321, 7.546, 6.024], [8.556, 2.06, 17.713], [7.36, 3.761, 19.747], [3.349, 3.991, 23.387], [5.794, 7.485, 23.435], [7.36, 0.708, 19.809], [6.114, 5.733, 21.623], [7.231, 0.485, 21.902], [9.919, -0.197, 19.174], [3.393, 5.73, 21.426], [9.952, 7.829, 15.486], [1.802, 7.522, 19.848], [8.648, 9.233, 21.426], [7.232, 3.984, 21.909], [8.602, 7.486, 23.383], [3.348, 0.486, 23.378], [1.982, 7.482, 21.904], [5.789, 0.481, 23.428], [7.228, 1.697, 16.07], [2.634, 9.105, 17.587], [9.894, 5.119, 18.843], [1.214, 5.797, 19.058], [3.552, 0.748, 15.843], [8.596, 0.487, 23.379], [4.839, 6.204, 16.096], [7.982, 5.595, 19.093], [9.896, 5.733, 23.012], [8.44, 6.364, 17.067], [1.983, 3.984, 21.909], [4.647, 9.231, 23.006], [6.113, 2.235, 21.62], [0.868, 9.234, 21.624], [4.42, -0.221, 17.478], [8.909, 2.526, 15.288], [5.793, 3.98, 23.438], [6.636, 4.768, 14.822], [8.641, 2.238, 21.426], [4.645, 5.732, 23.014], [1.979, 0.485, 21.907], [3.392, 2.241, 21.428], [4.418, 4.431, 17.323], [7.234, 7.483, 21.908], [9.406, 1.634, 19.471], [0.864, 5.733, 21.617], [5.365, 8.774, 18.422], [4.351, 1.112, 18.983], [2.396, 7.353, 14.795], [6.058, 2.267, 18.982], [8.6, 3.991, 23.384], [3.396, 9.231, 21.422], [0.862, 2.234, 21.617], [1.953, 0.496, 19.759], [4.092, 3.746, 15.074], [1.933, 4.115, 19.819], [6.354, 0.532, 17.558], [7.16, 9.288, 18.948], [2.693, 5.875, 17.575], [9.895, 9.233, 23.013], [2.688, 2.352, 19.206], [0.544, 7.481, 23.434], [0.538, 0.485, 23.436], [4.644, 2.234, 23.013], [0.89, 3.717, 15.817], [0.543, 3.981, 23.434], [4.539, 3.649, 19.168], [3.352, 7.484, 23.377], [1.156, 9.259, 19.097], [9.894, 2.234, 23.011], [2.51, 2.302, 15.358], [0.496, 2.359, 18.46], [3.354, 7.476, 16.425], [6.118, 9.232, 21.615], [8.642, 5.735, 21.426], [-0.186, 2.481, 16.649], [0.217, 5.751, 15.696], [6.183, 2.267, 14.344], [9.593, 3.876, 13.774], [0.094, 7.698, 18.045], [2.95, 2.952, 17.289], [4.942, 9.022, 15.765], [2.128, 9.633, 14.774], [6.335, 5.406, 17.805], [9.839, 10.067, 15.214], [7.566, 1.779, 12.739], [6.719, 6.122, 16.069], [0.801, 1.14, 15.974], [7.493, 7.442, 19.734], [1.548, 5.859, 13.391]]}, "run_times": ["melt and quench of 2 cells with the learned potential PET-MAD, 64 runs (159 atoms): 2,038 to 5,096 s each on 4 vCPUs (AMD EPYC, Intel Xeon).", "r²SCAN relaxation, 122 runs (159 atoms): 91 to 1,051 s each on 16 vCPUs (AMD EPYC, Intel Xeon).", "HSE06 single point, 4 runs (159 atoms): 439 to 852 s each on 16 vCPUs (AMD EPYC, Intel Xeon)."]}